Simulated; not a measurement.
{"formula": "Ca2In8Bi", "space_group": "P4/mmm", "property": "relaxed structure and formation energy", "method": {"name": "r²SCAN", "program": "dft", "known_error": "On alloys and other crystals with few anions or none in our tests, it missed measured formation enthalpies by 0.05 eV per atom and volumes by 1.5% on average. Its competing phases and elements may have used any of our builds. Put on one zero, their energies agreed within 0.13 meV per atom in nine of ten, but about one magnetic run in fifty ended in another state."}, "notes": ["A learned potential took the relaxation's first steps, and DFT finished it. No distortion of lower symmetry was looked for, except any that an order of spins or orbitals brings, so the crystal may be unstable against one.", "The values with spin–orbit coupling rest on a further run, with no atom moved. All the others leave it out.", "The hull is built from a list of measured and predicted phases of these elements, in the same method. Most of those were relaxed by a learned potential and then loosely by DFT, which in a few left the potential's cell as it was.", "Without spin–orbit coupling, which lowers free atoms of Tl, Pb, Bi and Po, the cohesive energy is too high.", "The states at the Fermi level are averaged over about 0.1 eV.", "A label such as In1 counts that element's sites, in the structure's order.", "The formation energy is relative to fcc Ca, tetragonal In and rhombohedral Bi.", "Our list of phases has no other structure of this formula, so none was compared."], "structure": {"cell": {"a": 4.664, "c": 13.99}, "sites": [["Ca", "2g", 0, 0, 0.3324], ["In", "2e", 0, 0.5, 0.5], ["In", "2h", 0.5, 0.5, 0.3304], ["In", "4i", 0, 0.5, 0.1631], ["Bi", "1a", 0, 0, 0]], "relaxed_in": "r²SCAN", "before_relaxation": {"source": "a calculated one from the Alexandria database", "space_group": "P4/mmm", "cell": {"a": 4.745, "c": 13.933}, "sites": [["Ca", "2g", 0, 0, 0.3309], ["In", "2e", 0, 0.5, 0.5], ["In", "2h", 0.5, 0.5, 0.3322], ["In", "4i", 0, 0.5, 0.1619], ["Bi", "1a", 0, 0, 0]]}}, "values": {"formation_energy_eV_per_atom": -0.255, "energy_above_hull_meV_per_atom": 91, "cohesive_energy_eV_per_atom": 2.59, "band_gap_eV": 0.0, "states_at_fermi_level_per_eV_per_atom": 0.49, "unenhanced_sommerfeld_coefficient_mJ_per_K2_per_mol_of_atoms": 1.14, "density_g_per_cm3": 6.59, "volume_Å3_per_atom": 27.67, "magnetic_order": "none", "formation_energy_with_spin_orbit_eV_per_atom": -0.254, "band_gap_with_spin_orbit_eV": 0.0, "states_at_fermi_level_with_spin_orbit_per_eV_per_atom": 0.48, "dimensions_of_bonding": 3, "is_polar": false, "nearest_neighbours_Å": {"In–Bi": 3.26, "Ca–In": 3.3, "In–In": 3.3}, "neighbours": {"Ca": "12 In (4 at 3.30, 4 at 3.31 and 4 at 3.32 Å) [cuboctahedron]", "In1": "8 In (4 at 3.30 and 4 at 3.33 Å) and 4 Ca at 3.31 Å [cuboctahedron]", "In2": "4 Ca at 3.30 Å and 8 In (4 at 3.30 and 4 at 3.33 Å) [cuboctahedron]", "In3": "2 Bi at 3.26 Å, 6 In at 3.30 Å and 2 Ca at 3.32 Å", "Bi": "8 In at 3.26 Å [distorted cube]"}, "lowest_mixture_of_other_formulas": [{"formula": "In", "share_of_atoms": 0.455}, {"formula": "CaIn2", "space_group": "P6_3/mmc", "share_of_atoms": 0.273, "formation_energy_eV_per_atom": -0.594, "structure_is_from": "the Materials Project"}, {"formula": "CaInBi", "space_group": "Cmcm", "share_of_atoms": 0.273, "formation_energy_eV_per_atom": -0.675, "structure_is_by_analogy": true}], "energy_above_that_mixture_meV_per_atom": 91}, "notes_on_the_results": {"notes": ["No moments survive from a start with parallel spins."]}, "run_times": {"relaxation_and_ground_state": ["The learned potential PET-MAD, first guess at the structure, which DFT may not use (11 atoms): 17 s on 4 vCPUs (AMD EPYC).", "r²SCAN single point, 4 runs (11 atoms): from 14 s (288 k-points) to 34 s (128 k-points, spin-polarised, light settings) on 4 vCPUs, summing to 91 s.", "r²SCAN relaxation (11 atoms, 128 k-points, 4 steps): 14 s on 16 vCPUs (Intel Xeon).", "r²SCAN single point with band energies (11 atoms, 144 k-points, bands at 102 k-points): 10 s on 16 vCPUs (AMD EPYC).", "r²SCAN single point with density of states (11 atoms, 147 k-points, 1,176-point k-mesh for the density of states): 11 s on 16 vCPUs (AMD EPYC).", "r²SCAN+SOC single point with density of states (11 atoms, 147 k-points, 1,176-point k-mesh for the density of states): 30 s on 16 vCPUs (AMD EPYC).", "Together these used 25 vCPU-minutes."]}}